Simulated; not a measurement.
{"formula": "RhPt6Ag", "space_group": "P4/mmm", "property": "relaxed structure and formation energy", "method": {"name": "r²SCAN", "program": "dft", "known_error": "On alloys and other crystals with few anions or none in our tests, it missed measured formation enthalpies by 0.05 eV per atom and volumes by 1.5% on average. Its competing phases and elements may have used any of our builds. Put on one zero, their energies agreed within 0.13 meV per atom in nine of ten, but about one magnetic run in fifty ended in another state."}, "notes": ["A learned potential took the relaxation's first steps, and DFT finished it. No distortion of lower symmetry was looked for, except any that an order of spins or orbitals brings, so the crystal may be unstable against one.", "The values with spin–orbit coupling rest on a further run, with no atom moved and the spins started along c. All the others leave it out.", "The hull is built from a list of measured and predicted phases of these elements, in the same method. Most of those were relaxed by a learned potential and then loosely by DFT, which in a few left the potential's cell as it was.", "In our tests the cohesive energies of 22 transition metals missed by 0.4 eV per atom on average, and a compound carries its elements' errors in proportion.", "The states at the Fermi level are averaged over about 0.1 eV.", "A label such as Pt1 counts that element's sites, in the structure's order.", "The formation energy is relative to fcc Rh, fcc Pt and fcc Ag.", "Our list of phases has no other structure of this formula, so none was compared.", "The magnetic orders were compared without spin–orbit coupling, which is strong on Rh, and can change which is lowest.", "r²SCAN can give a metal moments that are too large, or that the real one lacks, and can choose the wrong order."], "values": {"formation_energy_eV_per_atom": -0.009, "energy_above_hull_meV_per_atom": 24, "cohesive_energy_eV_per_atom": 5.31, "band_gap_eV": 0.0, "states_at_fermi_level_per_eV_per_atom": 0.96, "unenhanced_sommerfeld_coefficient_mJ_per_K2_per_mol_of_atoms": 2.26, "density_g_per_cm3": 18.7, "volume_Å3_per_atom": 15.33, "magnetic_order": "ferromagnetic", "kind_of_order_is_decided_in_this_method": true, "net_moment_μB_per_formula_unit": 2.96, "formation_energy_with_spin_orbit_eV_per_atom": -0.001, "band_gap_with_spin_orbit_eV": 0.0, "states_at_fermi_level_with_spin_orbit_per_eV_per_atom": 0.99, "dimensions_of_bonding": 3, "is_polar": false, "nearest_neighbours_Å": {"Pt–Pt": 2.76, "Rh–Pt": 2.76, "Pt–Ag": 2.79}, "neighbours": {"Rh": "12 Pt (8 at 2.76 and 4 at 2.79 Å) [cuboctahedron]", "Pt1": "8 Pt at 2.76 Å and 4 Rh at 2.79 Å [cuboctahedron]", "Pt2": "4 Ag at 2.79 Å and 8 Pt at 2.82 Å [cuboctahedron]", "Pt3": "2 Rh at 2.76 Å, 8 Pt (2 at 2.76, 4 at 2.79 and 2 at 2.82 Å) and 2 Ag at 2.82 Å [cuboctahedron]", "Ag": "12 Pt (4 at 2.79 and 8 at 2.82 Å) [cuboctahedron]"}, "shortest_distances_of_other_pairs_Å": {"Rh–Ag": 3.94, "Rh–Rh": 3.95, "Ag–Ag": 3.95}, "lowest_mixture_of_other_formulas": [{"formula": "RhPt4", "space_group": "I4/m", "share_of_atoms": 0.625, "formation_energy_eV_per_atom": -0.02, "structure_is_from": "Alexandria"}, {"formula": "PtAg", "space_group": "R-3m", "share_of_atoms": 0.25, "formation_energy_eV_per_atom": -0.082, "structure_is_from": "the Materials Project"}, {"formula": "Pt", "share_of_atoms": 0.125}], "energy_above_that_mixture_meV_per_atom": 24}, "structure": {"cell": {"a": 3.947, "c": 7.872}, "sites": [["Rh", "1a", 0, 0, 0], ["Pt", "1c", 0.5, 0.5, 0], ["Pt", "1d", 0.5, 0.5, 0.5], ["Pt", "4i", 0, 0.5, 0.2446], ["Ag", "1b", 0, 0, 0.5]], "relaxed_in": "r²SCAN", "before_relaxation": {"source": "a calculated one from the Alexandria database", "space_group": "P4/mmm", "cell": {"a": 3.974, "c": 7.949}, "sites": [["Rh", "1a", 0, 0, 0], ["Pt", "1c", 0.5, 0.5, 0], ["Pt", "1d", 0.5, 0.5, 0.5], ["Pt", "4i", 0, 0.5, 0.2445], ["Ag", "1b", 0, 0, 0.5]]}}, "run_times": {"relaxation_and_ground_state": ["The learned potential PET-MAD, first guess at the structure, which DFT may not use (8 atoms): 16 s on 4 vCPUs (AMD EPYC).", "r²SCAN single point, 12 runs: from 8 s (8 atoms, 294 k-points, light settings) to 28 s (8 atoms, 784 k-points, spin-polarised) on 4 vCPUs (AMD EPYC), summing to 3.5 min.", "r²SCAN single point, 5 runs (spin-polarised): from 14 s (16 atoms, 150 k-points, light settings) to 57 s (32 atoms, 196 k-points) on 16 vCPUs (AMD EPYC), summing to 2.3 min.", "r²SCAN relaxation, 2 runs (8 atoms, spin-polarised, 4 steps): 8 s (294 k-points) and 17 s (810 k-points) on 16 vCPUs (AMD EPYC).", "r²SCAN single point with band energies (8 atoms, 784 k-points, bands at 186 k-points, spin-polarised): 16 s on 16 vCPUs (AMD EPYC).", "r²SCAN single point with density of states (8 atoms, 144 k-points, 1,152-point k-mesh for the density of states, spin-polarised): 13 s on 16 vCPUs (AMD EPYC).", "r²SCAN+SOC single point with density of states (8 atoms, 144 k-points, 1,152-point k-mesh for the density of states): 25 s on 16 vCPUs (AMD EPYC).", "Together these used 73 vCPU-minutes."]}}